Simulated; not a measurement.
{"formula": "Ni4Al3Si", "space_group": "P4/mmm", "property": "electric field gradients and quadrupole couplings", "method": {"name": "r²SCAN", "program": "our DFT code", "known_error": "In our tests on 74 crystals, 83 quadrupole couplings of various elements lay typically 10% from the measured ones, and within 25% four times in five, though small ones can be far off."}, "notes": ["The gradients are for atoms at rest. Vzz is the tensor's principal value of largest size. A coupling is the size of eQVzz/h, for the isotope's tabulated quadrupole moment Q (Stone, IAEA, INDC(NDS)-0833, 2021). A site's number counts its element's sites in the structure's order."], "caution": "Some of these results are doubtful; see the notes after them.", "structure": {"cell": {"a": 2.839, "c": 11.413}, "sites": [["Ni", "2g", 0, 0, 0.1277], ["Ni", "2g", 0, 0, 0.3873], ["Al", "1c", 0.5, 0.5, 0], ["Al", "2h", 0.5, 0.5, 0.2525], ["Si", "1d", 0.5, 0.5, 0.5]], "relaxed_in": "r²SCAN", "starting_structure": "a calculated one from the Alexandria database"}, "values": {"sites": {"Ni1": {"Vzz_1e21_V_per_m2": 0.48, "asymmetry": 0.0, "isotope": "61Ni", "quadrupole_coupling_size_MHz": 1.89, "highest_NQR_line_MHz": 0.944}, "Ni2": {"Vzz_1e21_V_per_m2": -1.67, "asymmetry": 0.0, "isotope": "61Ni", "quadrupole_coupling_size_MHz": 6.53, "highest_NQR_line_MHz": 3.26}, "Al1": {"Vzz_1e21_V_per_m2": 0.09, "asymmetry": 0.0, "Vzz_axis": "along c", "isotope": "27Al", "quadrupole_coupling_size_MHz": 0.327, "highest_NQR_line_MHz": 0.098}, "Al2": {"Vzz_1e21_V_per_m2": 0.34, "asymmetry": 0.0, "Vzz_axis": "along c", "isotope": "27Al", "quadrupole_coupling_size_MHz": 1.21, "highest_NQR_line_MHz": 0.363}, "Si": {"Vzz_1e21_V_per_m2": -0.82, "asymmetry": 0.0}}}, "ground_state": {"method": "r²SCAN", "program": "our DFT code", "energy_above_hull_meV_per_atom": 25, "magnetic_order": "none"}, "notes_on_the_results": {"notes": ["At Al1, a coarser mesh of k-points changes the gradient by 6%.", "By Löwdin's projections, Al1's p orbital along the axis of Vzz holds 0.82 electrons, and the two across it 0.82 each on average; Al2's p orbital along the axis of Vzz holds 0.82 electrons, and the two across it 0.84 each on average. These counts move charge from anions to cations, so they compare only between sites with like neighbours, and to about 0.03 electron. In our tests an imbalance of under 0.2 electron followed the gradient poorly.", "The gradient at Ni1 and Ni2 is less sure than the known error says. In our repeats of gradients over 0.3 × 10²¹ V/m² that passed our other checks, our DFT code's and VASP's sizes differed by over a quarter at 17 of 48 sites of Ni and 12 of 44 of Ir, against 4% of all others.", "At Ni1, Ni2 and Si, a coarser mesh of k-points may change the gradient by up to a quarter, or by 0.04 × 10²¹ V/m² where it is small.", "The remaining notes are on the crystal's structure and ground state.", "Another structure of this formula, one from our own calculations in space group R3, lies 25 meV per atom below the crystal."]}, "run_times": {"this_property": ["Our DFT code, r²SCAN single point with electric field gradients (8 atoms, 4,000 k-points): 14 s on 16 vCPUs (AMD EPYC).", "Our DFT code, r²SCAN single point with electric field gradients (8 atoms, 1,936 k-points): 22 s on 4 vCPUs (AMD EPYC).", "Our DFT code, r²SCAN single point (8 atoms, 864 k-points): 14 s on 4 vCPUs (AMD EPYC).", "Together these used 6.1 vCPU-minutes."]}}